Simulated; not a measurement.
{"formula": "SnV4O12", "space_group": "C2", "property": "a calculation that gave no result", "of": {"calculation": "a switching path"}, "method": {"name": "a switching path, for the crystal as relaxed in r²SCAN", "program": "The DFT code for the ground state"}, "notes": ["The remaining notes are on the crystal's structure and ground state.", "In our tests on thirteen oxides of pentavalent V, the gap in r²SCAN was from 13% narrower than the measured one to 30% wider, and more often wider."], "structure": {"cell": {"a": 10.219, "b": 8.897, "c": 5.867, "beta": 110}, "sites": [["Sn", "2a", 0, -0.0071, 0], ["V", "4c", 0.1966, 0.3287, 0.9781], ["V", "4c", 0.209, 0.5084, 0.4951], ["O", "4c", 0.1163, -0.0001, 0.3557], ["O", "4c", 0.1297, 0.8295, 0.9466], ["O", "4c", 0.1349, 0.4262, 0.7041], ["O", "4c", 0.1332, 0.1519, 0.9425], ["O", "4c", 0.1496, 0.4215, 0.198], ["O", "4c", 0.1667, 0.6805, 0.4633]], "relaxed_in": "r²SCAN", "starting_structure": "a calculated one from the Materials Project"}, "ground_state": {"method": "r²SCAN", "program": "dft", "energy_above_hull_meV_per_atom": 38, "magnetic_order": "none"}, "notes_on_the_results": {"notes": ["The polarisation would be the change from a reference, a non-polar structure halfway to the reversed crystal, and each near one that DFT was given couldn't be relaxed, or changed too far as it relaxed. The search went on to far references, which take a large shear, or a shift of over 1.2 Å for some atom or 0.56 Å as a root mean square. Their paths' values are printed only for comparison, since a real crystal may well not switch by so long a route. A far one, in space group I222, lies 57.8 meV per atom above the crystal. Its unrelaxed path's barrier is 57.8 meV per atom, and it carries 30.2 μC/cm². A far one, in space group P-1, lies 9.1 meV per atom below the crystal. Its unrelaxed path's barrier is 250 meV per atom from the crystal's side and 260 from that lower structure's, and it carries 30.2 μC/cm². Of five far references that were found, DFT was given only the two that a learned potential, PET-OMat, chose after relaxing each itself. No value here is the potential's."]}, "run_times": {"this_calculation": ["r²SCAN relaxation, 6 runs (17 atoms): from 6 s (48 k-points, 2 steps) to 24 s (36 k-points, 14 steps) on 16 vCPUs (AMD EPYC), summing to 78 s.", "r²SCAN relaxation (17 atoms, 45 k-points, 9 steps): 39 s on 4 vCPUs (AMD EPYC).", "r²SCAN single point (17 atoms, 144 k-points): 10 s on 16 vCPUs (AMD EPYC).", "The learned potential PET-OMat, screening of polarisation-switching paths (17 atoms, 5 paths): 34 s on 4 vCPUs (AMD EPYC).", "r²SCAN single point with band energies, 3 runs (17 atoms): from 9 s (48 k-points, bands at 53 k-points) to 11 s (48 k-points, bands at 146 k-points) on 16 vCPUs (AMD EPYC), summing to 30 s.", "r²SCAN single point with band energies, 2 runs (17 atoms): 11 s (45 k-points, bands at 9 k-points) and 46 s (48 k-points, bands at 15 k-points) on 4 vCPUs.", "r²SCAN single point with Berry-phase polarisation, 9 runs (17 atoms, 5×5×5 k-mesh): 13 to 18 s each on 16 vCPUs (AMD EPYC), summing to 2.4 min.", "r²SCAN single point with Berry-phase polarisation, 10 runs (17 atoms, 5×5×5 k-mesh): 24 to 66 s each on 4 vCPUs, summing to 5.7 min.", "Together these used 1.7 vCPU-hours."]}}